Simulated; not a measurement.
{"formula": "Tl3CrSb2Te6", "space_group": "C2/m", "property": "Bader charges", "method": {"name": "r²SCAN+rVV10, with Bader's analysis of the density", "program": "our DFT code", "known_error": "In our tests on over 100 crystals, our DFT code's and VASP's mean charges of an element differed by 0.01 e in the median, and by about 0.3 e at most, in perchlorates, where our DFT code's match a calculation with all the electrons."}, "notes": ["A Bader charge is not an oxidation state: in a salt it's usually smaller, and in an alloy it also counts how the atoms share the space.", "Our own script averages the atoms' charges, and gives any maximum of the density on a bond between two like atoms of a non-metal or metalloid to those atoms.", "Electrons between the atoms, as in an electride, count as an atom's unless the density has a maximum there.", "The values leave out spin–orbit coupling.", "The remaining notes are on the crystal's structure and ground state.", "r²SCAN+rVV10 can give a metal moments that are too large, or that the real one lacks, and can choose the wrong order."], "caution": "The crystal's structure or ground state is in some doubt; see the notes after the results.", "values": {"mean_charges_e": {"Tl": 0.43, "Cr": 1.04, "Sb": 0.65, "Te": -0.6}, "mean_basin_volumes_Å3": {"Tl": 31.5, "Cr": 12.9, "Sb": 25.3, "Te": 36.9}}, "structure": {"cell": {"a": 7.451, "b": 12.903, "c": 8.266, "beta": 107.43}, "sites": [["Tl", "2a", 0, 0, 0], ["Tl", "4g", 0, 0.3234, 0], ["Cr", "2d", 0, 0.5, 0.5], ["Sb", "4h", 0, 0.1657, 0.5], ["Te", "4i", 0.2641, 0, 0.7113], ["Te", "8j", 0.2208, 0.3467, 0.7052]], "relaxed_in": "r²SCAN+rVV10", "starting_structure": "a calculated one from the Alexandria database"}, "ground_state": {"method": "r²SCAN+rVV10", "program": "our DFT code", "energy_above_hull_meV_per_atom": 14, "magnetic_order": "ferromagnetic", "kind_of_order_is_decided_in_this_method": false}, "notes_on_the_results": {"notes": ["The remaining notes are on the crystal's structure and ground state.", "The magnetic order is undecided, since the lowest states are too close to rank with confidence.", "The gap depends on the order: in r²SCAN+rVV10 and on the same k-points, another state, with opposed spins and no net moment, has a gap of 0.21 eV.", "The ground state's bands, in r²SCAN+rVV10, touch or overlap only slightly, and that functional can close a real gap.", "Spin–orbit coupling takes the ground state's density of states at the Fermi level from 0.03 to 0.05 per eV per atom."]}, "run_times": {"this_property": ["Our DFT code, r²SCAN+rVV10 single point with Bader charges (12 atoms, 294 k-points, spin-polarised): 80 s on 16 vCPUs (Intel Xeon)."]}}